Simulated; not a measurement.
{"formula": "Tb4RhIn", "space_group": "F-43m", "property": "plasma frequency and Fermi velocity", "method": {"name": "r²SCAN", "program": "Our DFT code and BoltzTraP2 26.3.1", "known_error": "In our tests on 28 metals, its plasma frequencies missed the measured ones by 13% in the median and were mostly too high, most of all in the magnets Fe and FeSn, at 1.7 and 2.6 times the measured."}, "notes": ["BoltzTraP2 interpolated the bands from 45 irreducible k-points. The sums over the Fermi surface are at 300 K, without spin–orbit coupling. The plasma frequency is Drude's, unscreened. All electrons are taken to have one mean free path λ, which isn't calculated. Correlations that make electrons heavier are left out.", "The remaining notes are on the crystal's structure and ground state.", "Tb is calculated as trivalent, with its 4f electrons held in the core, so their moment and levels are left out. Its PAW file is pslibrary's, regenerated with an added f projector that was set by agreement with VASP."], "structure": {"cell": {"a": 13.645}, "sites": [["Tb", "16e", 0.0992, 0.0992, 0.0992], ["Tb", "24f", 0.3114, 0, 0], ["Tb", "24g", 0.5606, 0.25, 0.25], ["Rh", "16e", 0.8922, 0.8922, 0.8922], ["In", "16e", 0.3324, 0.3324, 0.3324]], "relaxed_in": "r²SCAN", "starting_structure": "a calculated one from the Materials Project"}, "values": {"plasma_frequency_eV": 1.41, "rms_fermi_velocity_1e5_m_per_s": 1.96, "resistivity_times_mean_free_path_1e-16_ohm_m2": 53.2}, "ground_state": {"method": "r²SCAN", "program": "our DFT code", "energy_above_hull_meV_per_atom": 0, "magnetic_order_without_4f_moments": "none"}, "notes_on_the_results": {"notes": ["On their own k-mesh, these sums have 0.52 states per eV and atom at the Fermi level."]}, "run_times": {"this_property": ["Our DFT code, r²SCAN single point with band energies, 5 runs (24 atoms, 4×4×4 k-mesh): from 17 s (bands at 10 k-points) to 3.2 min (bands at 320 k-points) on 16 vCPUs (AMD EPYC), summing to 7.5 min.", "BoltzTraP2, band interpolation and Boltzmann transport, 3 runs (24 atoms, 12 bands): from 3 s (10 irreducible k-points) to 4 s (20 irreducible k-points) on 4 vCPUs (AMD EPYC), summing to 10 s.", "Together these used 2.0 vCPU-hours."]}}